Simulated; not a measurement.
{"formula": "EuSc(BO3)2", "space_group": "R-3", "property": "magnetic ordering temperature, exchange couplings and magnons", "method": {"name": "r²SCAN+U (U = 5.4 eV on Eu) linear response, with a classical Monte Carlo", "program": "The DFT code and UppASD 6.0.2", "known_error": "Our tests had too few crystals with such spins to give its error."}, "notes": ["These values belong to the calculated collinear order, which may well not be the real one, and another order would have others.", "The spins are turned slightly, with all the electrons free to relax, and the energy is mapped on E = −Σ J e·e over pairs of unit vectors, so a positive J favours parallel spins.", "The response is on a k-mesh of 180 points, with 112 empty bands and a smearing of 0.05 eV.", "The Curie–Weiss temperature is much rougher than an ordering temperature, and can have the wrong sign where couplings compete.", "With the same couplings, quantum spins S would have mean-field and Curie–Weiss temperatures (S + 1)/S times as large as these classical ones.", "The model leaves out the spins' dipolar energy, which matters where they order at a few kelvin.", "With a U the couplings and magnons may still be too strong. Classical spins order too low, which can hide that in the temperature.", "The remaining notes are on the crystal's structure and ground state.", "r²SCAN puts Eu's filled 4f levels too high, which narrows the gap of a compound of divalent Eu or closes it, and its volume can be 5% too small. It also binds trivalent Eu too weakly, by about 0.6 eV for each Eu atom beyond its usual error, in our test against measurement.", "Beside the open 4f shell of trivalent Ce, Eu or Yb, the gap in r²SCAN usually opens at the 4f levels, and was 4 to 8 times too narrow in our tests on five oxides.", "r²SCAN can choose the wrong magnetic order, or give one to a crystal that really has none."], "caution": "Some of these results are doubtful; see the notes after them.", "values": {"curie_temperature_K": null}, "structure": {"cell": {"a": 4.906, "c": 16.209}, "sites": [["Eu", "3a", 0, 0, 0], ["Sc", "3b", 0, 0, 0.5], ["B", "6c", 0, 0, 0.2434], ["O", "18f", 0.0278, 0.2933, 0.2449]], "relaxed_in": "r²SCAN", "starting_structure": "a calculated one, made by putting other elements into a structure from the Materials Project or the Crystallography Open Database and relaxing it with the learned potential PET-OMat"}, "ground_state": {"method": "r²SCAN", "program": "dft", "energy_above_hull_meV_per_atom": 22, "magnetic_order": "ferromagnetic", "kind_of_order_is_decided_in_this_method": false}, "notes_on_the_results": {"notes": ["None of the figures below is given as a value, since its Eu has the moment of the trivalent ion, whose real orbital moment cancels its spin, so that the real crystal may lack the model's spins on Eu.", "In this calculation it is an insulator. Its spins are Eu 6.00 μB, with what they induce around them.", "The chief couplings in meV, each with the first atom's number of such neighbours: Eu–Eu +0.03 (6 at 4.91 Å).", "All of one atom's couplings add up to: Eu +0.19 meV. The model fades them out between 7 and 14 Å, and each sum is of the faded ones, though the chief couplings are given whole. Pairs that the crystal's symmetry relates have different couplings in this order, which no Heisenberg model on a rigid lattice would give. One cause may be that the order strains the cell, so that the pairs' lengths differ from those listed by up to 0.03 Å. The couplings are therefore averaged, and then add up to: Eu +0.19 meV.", "Cooled in UppASD, the model ends in another collinear order, 0.01 meV per spin below this order. That gain is 10.6% of the cooled state's energy. In that state the Eu–Eu pairs at 6.10 Å that are parallel in this order have a mean cosine of −1.00, and the Eu–Eu pairs at 7.83 Å that are parallel in this order have a mean cosine of −1.00. That is for the averaged couplings. With those that were calculated, a small turn lowers this order's energy markedly, so a canted state or another order may lie lower.", "In a classical Monte Carlo (UppASD) the cooled state orders at 0.55 K, against 0.83 K in mean field. That state isn't the collinear order that was calculated. The Curie–Weiss temperature is +0.75 K for these classical spins.", "In our tests this response put near neighbours' couplings up to about 4 meV too far in favour of the order that it started from. With couplings as weak as these, that can decide whether the order is stable, and raise its temperature and its magnons' energies and speeds.", "The remaining notes are on the crystal's structure and ground state.", "Its Eu has a moment of about 6 μB, which marks it as trivalent, or nearly so. The real trivalent ion has no moment in its ground state, since its orbital moment, which is left out here, cancels its spin. r²SCAN also puts its one empty majority-spin 4f level at or just above the Fermi level, which closes any real gap or makes it far too narrow.", "The magnetic order is undecided, since the lowest states are too close to rank with confidence.", "A distortion to a lower symmetry strains the crystal by up to 0.9% and shifts atoms by up to 0.02 Å, which is averaged out in the structure that is given."]}, "run_times": {"this_property": ["r²SCAN+U single point (10 atoms, 168 k-points, spin-polarised, light settings): 12 s on 16 vCPUs (Intel Xeon).", "r²SCAN+U single point with exchange couplings (10 atoms, 180 k-points, spin-polarised): 3.2 min on 16 vCPUs (Intel Xeon).", "UppASD, classical Heisenberg Monte Carlo temperature scan with the model's ground state (1 spin and 54 couplings per cell, supercells of some thousands of spins): 39 s on 16 vCPUs (AMD EPYC).", "Together these used 65 vCPU-minutes."]}}